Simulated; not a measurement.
{"series": "Exchange of NEtMe in M(NEtMe)3 with H2O, in the gas", "what_changes": "the central atom, M", "about": "These values are gathered from the members' own records, and the series may have further members that aren't given here. A pair of members is compared in the methods that have both. The methods disagree on it if two put it in opposite orders, each by more than any stated margin, and it's otherwise too close to tell if one is within that margin. Signs are counted likewise. A percentage is null where the mean size is within the margin. Agreement between methods doesn't show that they're right.", "quantities": [{"quantity": "the reaction's enthalpy at 298 K, in kJ/mol", "methods_and_checks": ["Single points, in Gaussian bases, on PBE0-D3(BJ) structures, with shared vibrational and spin–orbit terms. CCSD(T) is in a triple-zeta basis, with MP2's correction to quadruple zeta. A member may never have been made. The check that follows covers only the members that are marked as within it. On 30 measured exchange enthalpies (nearly all the mean, per ligand, of replacing all of a centre's halides, methyls or hydrides with HF or water), ωB97M-V is off by a mean of 5 kJ/mol (11%), and passes the marks that were set beforehand."], "members": [{"member": "Sc(NEtMe)3", "ωB97M-V": -72.4, "PBE0-D3(BJ)": -66.0, "r²SCAN-D4": -70.7, "ωB97M(2)": -70.3, "CCSD(T)": -63.2}, {"member": "Y(NEtMe)3", "ωB97M-V": -77.1, "PBE0-D3(BJ)": -69.6, "r²SCAN-D4": -70.8, "ωB97M(2)": -76.0, "CCSD(T)": -70.8}, {"member": "La(NEtMe)3", "ωB97M-V": -77.2, "PBE0-D3(BJ)": -69.9, "r²SCAN-D4": -72.5, "ωB97M(2)": -75.5, "CCSD(T)": -70.0}, {"member": "B(NEtMe)3", "ωB97M-V": -29.0, "PBE0-D3(BJ)": -28.0, "r²SCAN-D4": -32.4, "ωB97M(2)": -28.4, "CCSD(T)": -27.4}, {"member": "Al(NEtMe)3", "ωB97M-V": -53.6, "PBE0-D3(BJ)": -50.9, "r²SCAN-D4": -56.4, "ωB97M(2)": -53.8, "CCSD(T)": -53.2}, {"member": "Ga(NEtMe)3", "ωB97M-V": -27.4, "PBE0-D3(BJ)": -26.9, "r²SCAN-D4": -30.9, "ωB97M(2)": -28.8, "CCSD(T)": -25.7}, {"member": "In(NEtMe)3", "ωB97M-V": -24.2, "PBE0-D3(BJ)": -23.1, "r²SCAN-D4": -28.6, "ωB97M(2)": -25.0, "CCSD(T)": -20.8}, {"member": "P(NEtMe)3", "ωB97M-V": -18.4, "PBE0-D3(BJ)": -16.3, "r²SCAN-D4": -21.6, "ωB97M(2)": -16.3, "CCSD(T)": -14.2}, {"member": "Sb(NEtMe)3", "ωB97M-V": -27.6, "PBE0-D3(BJ)": -24.7, "r²SCAN-D4": -32.9, "ωB97M(2)": -27.2, "CCSD(T)": -22.5}, {"member": "Bi(NEtMe)3", "ωB97M-V": -25.9, "PBE0-D3(BJ)": -23.1, "r²SCAN-D4": -30.3, "ωB97M(2)": -24.4, "CCSD(T)": -18.3}], "agreement": {"margin": 4.0, "all methods": {"on_each_member's_sign": {"agree": 10, "disagree": 0}, "on_each_pair's_order": {"agree": 32, "disagree": 0, "too_close_to_tell": 13}}, "PBE0-D3(BJ) against ωB97M-V": {"on_each_member's_sign": {"agree": 10, "disagree": 0}, "on_each_pair's_order": {"agree": 33, "disagree": 0, "too_close_to_tell": 12}, "mean_difference": 3.43, "mean_absolute_difference_as_percent_of_the_mean_size": 7.9, "mean_absolute_difference_in_changes_between_members_as_percent_of_their_mean_size": 11.2}, "r²SCAN-D4 against ωB97M-V": {"on_each_member's_sign": {"agree": 10, "disagree": 0}, "on_each_pair's_order": {"agree": 32, "disagree": 0, "too_close_to_tell": 13}, "mean_difference": -1.43, "mean_absolute_difference_as_percent_of_the_mean_size": 9.2, "mean_absolute_difference_in_changes_between_members_as_percent_of_their_mean_size": 16.6}, "ωB97M(2) against ωB97M-V": {"on_each_member's_sign": {"agree": 10, "disagree": 0}, "on_each_pair's_order": {"agree": 34, "disagree": 0, "too_close_to_tell": 11}, "mean_difference": 0.71, "mean_absolute_difference_as_percent_of_the_mean_size": 2.7, "mean_absolute_difference_in_changes_between_members_as_percent_of_their_mean_size": 5.4}, "CCSD(T) against ωB97M-V": {"on_each_member's_sign": {"agree": 10, "disagree": 0}, "on_each_pair's_order": {"agree": 35, "disagree": 0, "too_close_to_tell": 10}, "mean_difference": 4.67, "mean_absolute_difference_as_percent_of_the_mean_size": 10.8, "mean_absolute_difference_in_changes_between_members_as_percent_of_their_mean_size": 13.1}}}, {"quantity": "the saddle point's enthalpy over the separate reactants at 298 K, in kJ/mol", "methods_and_checks": ["Single points, in Gaussian bases, on PBE0-D3(BJ) structures, with shared vibrational and spin–orbit terms. CCSD(T) is in a triple-zeta basis, with MP2's correction to quadruple zeta. A member may never have been made. The check that follows covers only the members that are marked as within it. A check on 9 measured activation energies (of β-hydride elimination from alkyls of B, Al and Ga, and of the decay of SiH4, Si2H6 and GeH4) missed its marks, as only 5 gave a saddle in PBE0. With ωB97M-V added for such saddles, 9 of the same cases give one, and ωB97M-V is off by a mean of 10 kJ/mol (6.3%), and most on Si2H6, whose saddle lies under its products. Its changes between like molecules are 83% off, and too few are clear for a verdict. Any complex of the two reactants isn't calculated here. Where a Lewis acid meets a base such as NH3 or H2O, the barrier from their complex can be higher by 100 kJ/mol or more."], "members": [{"member": "Sc(NEtMe)3", "note": "PBE0-D3(BJ) gave no saddle here that could be followed down to both sides, so for this barrier the structures and vibrations of the saddle and the reactants are ωB97M-V's. The saddle lies below the separate reactants, which first bind to each other. In enthalpy the saddle lies below the separate products, so parting those takes more than this barrier.", "ωB97M-V": -89.3, "PBE0-D3(BJ)": -91.4, "r²SCAN-D4": -94.2, "ωB97M(2)": -88.8, "CCSD(T)": -90.2}, {"member": "Y(NEtMe)3", "note": "PBE0-D3(BJ) gave no saddle here that could be followed down to both sides, so for this barrier the structures and vibrations of the saddle and the reactants are ωB97M-V's. The saddle lies below the separate reactants, which first bind to each other. In enthalpy the saddle lies below the separate products, so parting those takes more than this barrier.", "ωB97M-V": -89.1, "PBE0-D3(BJ)": -90.2, "r²SCAN-D4": -92.0, "ωB97M(2)": -88.7, "CCSD(T)": -89.8}, {"member": "La(NEtMe)3", "note": "PBE0-D3(BJ) gave no saddle here that could be followed down to both sides, so for this barrier the structures and vibrations of the saddle and the reactants are ωB97M-V's. The saddle lies below the separate reactants, which first bind to each other. In enthalpy the saddle lies below the separate products, so parting those takes more than this barrier.", "ωB97M-V": -81.0, "PBE0-D3(BJ)": -81.2, "r²SCAN-D4": -82.0, "ωB97M(2)": -79.7, "CCSD(T)": -79.4}, {"member": "B(NEtMe)3", "ωB97M-V": 98.9, "PBE0-D3(BJ)": 96.6, "r²SCAN-D4": 89.9, "ωB97M(2)": 102.8, "CCSD(T)": 103.0}, {"member": "Al(NEtMe)3", "note": "The saddle lies below the separate reactants, which first bind to each other. In enthalpy the saddle lies below the separate products, so parting those takes more than this barrier.", "ωB97M-V": -57.4, "PBE0-D3(BJ)": -61.4, "r²SCAN-D4": -66.1, "ωB97M(2)": -51.7, "CCSD(T)": -50.7}, {"member": "Ga(NEtMe)3", "note": "The saddle lies below the separate reactants, which first bind to each other. In enthalpy the saddle lies below the separate products, so parting those takes more than this barrier.", "ωB97M-V": -27.7, "PBE0-D3(BJ)": -32.4, "r²SCAN-D4": -39.3, "ωB97M(2)": -24.9, "CCSD(T)": -24.0}, {"member": "In(NEtMe)3", "note": "The saddle lies below the separate reactants, which first bind to each other. In enthalpy the saddle lies below the separate products, so parting those takes more than this barrier.", "ωB97M-V": -50.6, "PBE0-D3(BJ)": -54.6, "r²SCAN-D4": -62.6, "ωB97M(2)": -49.1, "CCSD(T)": -48.7}, {"member": "P(NEtMe)3", "ωB97M-V": 125.6, "PBE0-D3(BJ)": 123.9, "r²SCAN-D4": 111.3, "ωB97M(2)": 126.6, "CCSD(T)": 129.6}, {"member": "Sb(NEtMe)3", "ωB97M-V": 25.6, "PBE0-D3(BJ)": 16.6, "r²SCAN-D4": 8.0, "ωB97M(2)": 25.5, "CCSD(T)": 26.0}, {"member": "Bi(NEtMe)3", "ωB97M-V": 1.8, "PBE0-D3(BJ)": -6.0, "r²SCAN-D4": -13.6, "ωB97M(2)": 3.7, "CCSD(T)": 4.9}], "agreement": {"margin": 4.0, "all methods": {"on_each_member's_sign": {"agree": 9, "disagree": 1}, "on_each_pair's_order": {"agree": 43, "disagree": 0, "too_close_to_tell": 2}}, "PBE0-D3(BJ) against ωB97M-V": {"on_each_member's_sign": {"agree": 9, "disagree": 0, "too_close_to_tell": 1}, "on_each_pair's_order": {"agree": 44, "disagree": 0, "too_close_to_tell": 1}, "mean_difference": -3.69, "mean_absolute_difference_as_percent_of_the_mean_size": 5.7, "mean_absolute_difference_in_changes_between_members_as_percent_of_their_mean_size": 3.7}, "r²SCAN-D4 against ωB97M-V": {"on_each_member's_sign": {"agree": 9, "disagree": 0, "too_close_to_tell": 1}, "on_each_pair's_order": {"agree": 43, "disagree": 0, "too_close_to_tell": 2}, "mean_difference": -9.74, "mean_absolute_difference_as_percent_of_the_mean_size": 15.1, "mean_absolute_difference_in_changes_between_members_as_percent_of_their_mean_size": 7.4}, "ωB97M(2) against ωB97M-V": {"on_each_member's_sign": {"agree": 9, "disagree": 0, "too_close_to_tell": 1}, "on_each_pair's_order": {"agree": 43, "disagree": 0, "too_close_to_tell": 2}, "mean_difference": 1.89, "mean_absolute_difference_as_percent_of_the_mean_size": 3.0, "mean_absolute_difference_in_changes_between_members_as_percent_of_their_mean_size": 2.3}, "CCSD(T) against ωB97M-V": {"on_each_member's_sign": {"agree": 9, "disagree": 0, "too_close_to_tell": 1}, "on_each_pair's_order": {"agree": 43, "disagree": 0, "too_close_to_tell": 2}, "mean_difference": 2.39, "mean_absolute_difference_as_percent_of_the_mean_size": 4.2, "mean_absolute_difference_in_changes_between_members_as_percent_of_their_mean_size": 3.2}}}]}